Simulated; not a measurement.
{"formula": "LaV(PO4)2", "space_group": "C2", "property": "Bader charges", "method": {"name": "r²SCAN+U (U = 1 eV on V), with Bader's analysis of the density", "program": "our DFT code", "known_error": "In our tests on over 100 crystals, our DFT code's and VASP's mean charges of an element differed by 0.01 e in the median, and by about 0.3 e at most, in perchlorates, where our DFT code's match a calculation with all the electrons."}, "notes": ["Sites are numbered by element in the order of the structure's list, and are given only where an element's atoms differ by 0.05 e or more.", "A Bader charge is not an oxidation state: in a salt it's usually smaller, and in an alloy it also counts how the atoms share the space.", "Our own script averages the atoms' charges, and gives any maximum of the density on a bond between two like atoms of a non-metal or metalloid to those atoms.", "The remaining notes are on the crystal's structure and ground state.", "In our tests on oxides, the gap in r²SCAN with a U missed measured ones by 0.5 eV on average, and was about as often too wide as too narrow.", "r²SCAN+U can choose the wrong magnetic order, or give one to a crystal that really has none."], "values": {"mean_charges_e": {"La": 2.33, "V": 2.06, "P": 3.88, "O": -1.52}, "charges_of_unlike_sites_e": {"O1": -1.51, "O2": -1.53, "O3": -1.55, "O4": -1.49}, "mean_basin_volumes_Å3": {"La": 18.9, "V": 8.0, "P": 2.8, "O": 14.8}}, "structure": {"cell": {"a": 7.942, "b": 5.236, "c": 7.281, "beta": 93.92}, "sites": [["La", "2a", 0, 0, 0], ["V", "2b", 0, 0.9639, 0.5], ["P", "4c", 0.1313, 0.4598, 0.2787], ["O", "4c", 0.0088, 0.2313, 0.2969], ["O", "4c", 0.0345, 0.7161, 0.2805], ["O", "4c", 0.1997, 0.4249, 0.087], ["O", "4c", 0.2385, 0.9528, 0.5599]], "relaxed_in": "r²SCAN+U (U = 1 eV on V)", "starting_structure": "a calculated one from the Alexandria database"}, "ground_state": {"method": "r²SCAN+U", "program": "our DFT code", "energy_above_hull_meV_per_atom": 22, "magnetic_order": "antiferromagnetic"}, "run_times": {"this_property": ["Our DFT code, r²SCAN+U single point with Bader charges (24 atoms, 144 k-points, spin-polarised): 95 s on 16 vCPUs (AMD EPYC)."]}}